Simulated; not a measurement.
{"formula": "BaAg6Bi2", "space_group": "P4/mmm", "property": "plasma frequency and Fermi velocity", "method": {"name": "r²SCAN+rVV10", "program": "The DFT code and BoltzTraP2 26.3.1", "known_error": "In our tests on 28 metals, its plasma frequencies missed the measured ones by 13% in the median and were mostly too high, most of all in the magnets Fe and FeSn, at 1.7 and 2.6 times the measured."}, "notes": ["BoltzTraP2 interpolated the bands from 252 irreducible k-points. The sums over the Fermi surface are at 300 K, without spin–orbit coupling. The plasma frequency is Drude's, unscreened. All electrons are taken to have one mean free path λ, which isn't calculated. Correlations that make electrons heavier are left out."], "values": {"plasma_frequency_eV": 4.52, "rms_fermi_velocity_1e5_m_per_s": 7.45, "resistivity_times_mean_free_path_1e-16_ohm_m2": 20.3, "lowest_plasma_frequency_eV": 4.42, "highest_plasma_frequency_eV": 4.7, "resistivity_times_mean_free_path_along_best_axis_1e-16_ohm_m2": 17.3, "resistivity_times_mean_free_path_along_worst_axis_1e-16_ohm_m2": 22.2}, "structure": {"cell": {"a": 4.712, "c": 9.734}, "sites": [["Ba", "1a", 0, 0, 0], ["Ag", "1b", 0, 0, 0.5], ["Ag", "1d", 0.5, 0.5, 0.5], ["Ag", "4i", 0, 0.5, 0.3403], ["Bi", "2h", 0.5, 0.5, 0.1687]], "relaxed_in": "r²SCAN+rVV10", "starting_structure": "a calculated one from the Alexandria database"}, "ground_state": {"method": "r²SCAN+rVV10", "program": "dft", "energy_above_hull_meV_per_atom": 66, "magnetic_order": "none"}, "notes_on_the_results": {"notes": ["The plasma frequency is 4.42 eV in the ab plane and 4.70 along c, with a root mean square of 4.52. On their own k-mesh, these sums have 0.34 states per eV and atom at the Fermi level.", "The resistivity times λ is 22.2 × 10⁻¹⁶ Ω m² in the ab plane and 17.3 along c, with a harmonic mean of 20.3."]}, "run_times": {"this_property": ["r²SCAN+rVV10 single point with band energies (9 atoms, 196 k-points, bands at 50 k-points): 22 s on 4 vCPUs (AMD EPYC).", "r²SCAN+rVV10 single point with band energies, 4 runs (9 atoms, 196 k-points): from 8 s (bands at 252 k-points) to 44 s (bands at 320 k-points) on 16 vCPUs, summing to 90 s.", "BoltzTraP2, band interpolation and Boltzmann transport, 3 runs (9 atoms, 6 bands): from 12 s (50 irreducible k-points) to 13 s (252 irreducible k-points) on 4 vCPUs (Intel Xeon), summing to 37 s.", "Together these used 28 vCPU-minutes."]}}